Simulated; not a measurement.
{"formula": "La2Zr2O7", "space_group": "Fd-3m", "property": "the elastic constants, and the bulk, shear and Young's moduli", "method": {"name": "small strains, starting from the crystal as relaxed in r²SCAN+D4", "program": "our DFT code", "run_in": "r²SCAN+D4", "as_run": ["Our DFT code strained the relaxed crystal, in r²SCAN+D4."], "in_general": "The cell is strained slightly along each independent direction, its atoms are relaxed, and the elastic constants are read from the stresses, in the ground state's own method and magnetic order. The moduli are Hill's means for a dense polycrystal at 0 K. They say how a perfect crystal gives at first, and nothing of when it yields or breaks. Our DFT code, VASP or ABINIT gives the forces and stresses, and our own scripts fit the constants to them. Outside our DFT code they also relax the atoms, and they correct VASP's stress for its cutoff."}, "notes": ["Our DFT code strained the relaxed crystal, in r²SCAN+D4."], "values": {"bulk_modulus_in_GPa": 171, "shear_modulus_in_GPa": 90, "Young's_modulus_in_GPa": 231}, "structure": {"origin_choice": 2, "cell": {"a": 10.792}, "sites": [["La", "16c", 0, 0, 0], ["Zr", "16d", 0.5, 0.5, 0.5], ["O", "8a", 0.125, 0.125, 0.125], ["O", "48f", 0.4183, 0.125, 0.125]], "relaxed_in": "r²SCAN+D4", "starting_structure": "a measured one from the Crystallography Open Database"}, "notes_on_the_results": {"notes": ["Elastic constants in GPa (atoms relaxed under strains of about 1%): C₁₁ = 284, C₁₂ = 115, C₄₄ = 94.6.", "A polycrystal, by Hill's mean: bulk modulus 171 GPa, shear modulus 90.5 GPa, Young's modulus 231 GPa, Poisson's ratio 0.28.", "A scan of these strained cells with the program dftd4 found no sharp step in D4."]}, "run_times": {"this_calculation": ["Our DFT code, r²SCAN+D4 relaxation in a fixed cell for the elastic constants, 2 runs (22 atoms, 4×4×4 k-mesh, 3 steps): 9 to 31 s each on 16 vCPUs.", "Our DFT code, r²SCAN+D4 relaxation in a fixed cell for the elastic constants (22 atoms, 4×4×4 k-mesh, 1 step): 7 s on 4 vCPUs (AMD EPYC).", "dftd4, D4 dispersion coefficients under strain (22 atoms): 2 s on 4 vCPUs (AMD EPYC).", "Together these used 11 vCPU-minutes."]}}